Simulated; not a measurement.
{"formula": "CaFeP2O7", "space_group": "P-1", "property": "electric field gradients and quadrupole couplings", "method": {"name": "r²SCAN+U (U = 2.5 eV on Fe)", "program": "dft", "known_error": "In our tests on 74 crystals, none a known magnet or with a U, 83 quadrupole couplings lay typically 10% from the measured ones, but small ones can be far off, and in four salts with nearly degenerate d orbitals Fe's Mössbauer splittings were mostly 1.6 to 3 times too large."}, "notes": ["The gradients are for atoms at rest. Vzz is the tensor's principal value of largest size. A coupling is the size of eQVzz/h, for the isotope's tabulated quadrupole moment Q (Stone, IAEA, INDC(NDS)-0833, 2021). A site's number counts its element's sites in the structure's order.", "The gradients are those of the magnetic state, whose order, uneven filling of the orbitals or slight distortion can give a site a gradient or an asymmetry that the structure's symmetry forbids. Where it makes a site's atoms differ, the largest is given. An NQR line leaves out the hyperfine field of that order, which would split it.", "The remaining notes are on the crystal's structure and ground state.", "In our tests on oxides, the gap in r²SCAN with a U missed measured ones by 0.5 eV on average, and was about as often too wide as too narrow.", "r²SCAN+U can choose the wrong magnetic order, or give one to a crystal that really has none."], "caution": "The crystal's structure or ground state is in some doubt; see the notes after the results.", "values": {"sites": {"Ca": {"Vzz_1e21_V_per_m2": 4.04, "asymmetry": 0.41, "isotope": "43Ca", "quadrupole_coupling_size_MHz": 3.98, "highest_NQR_line_MHz": 0.839}, "Fe": {"Vzz_1e21_V_per_m2": 15.8, "asymmetry": 0.57}, "P1": {"Vzz_1e21_V_per_m2": 6.14, "asymmetry": 0.1}, "P2": {"Vzz_1e21_V_per_m2": 5.98, "asymmetry": 0.12}, "O1": {"Vzz_1e21_V_per_m2": 8.79, "asymmetry": 0.25, "Vzz_axis": "towards a neighbouring P", "isotope": "17O", "quadrupole_coupling_size_MHz": 5.44, "highest_NQR_line_MHz": 1.61}, "O2": {"Vzz_1e21_V_per_m2": 8.33, "asymmetry": 0.27, "Vzz_axis": "towards a neighbouring P", "isotope": "17O", "quadrupole_coupling_size_MHz": 5.15, "highest_NQR_line_MHz": 1.52}, "O3": {"Vzz_1e21_V_per_m2": 9.47, "asymmetry": 0.33, "Vzz_axis": "towards a neighbouring P", "isotope": "17O", "quadrupole_coupling_size_MHz": 5.86, "highest_NQR_line_MHz": 1.72}, "O4": {"Vzz_1e21_V_per_m2": 9.94, "asymmetry": 0.14, "Vzz_axis": "towards a neighbouring P", "isotope": "17O", "quadrupole_coupling_size_MHz": 6.15, "highest_NQR_line_MHz": 1.84}, "O5": {"Vzz_1e21_V_per_m2": 8.79, "asymmetry": 0.51, "Vzz_axis": "towards a neighbouring P", "isotope": "17O", "quadrupole_coupling_size_MHz": 5.44, "highest_NQR_line_MHz": 1.56}, "O6": {"Vzz_1e21_V_per_m2": 9.36, "asymmetry": 0.39, "Vzz_axis": "towards a neighbouring P", "isotope": "17O", "quadrupole_coupling_size_MHz": 5.79, "highest_NQR_line_MHz": 1.69}, "O7": {"Vzz_1e21_V_per_m2": 13.8, "asymmetry": 0.36, "Vzz_axis": "at 19° to its shortest bond (to P)", "isotope": "17O", "quadrupole_coupling_size_MHz": 8.53, "highest_NQR_line_MHz": 2.5}}}, "structure": {"cell": {"a": 5.93, "b": 6.522, "c": 7.511, "alpha": 81.77, "beta": 86.76, "gamma": 70.23}, "sites": [["Ca", "2i", 0.1905, 0.3361, 0.3288], ["Fe", "2i", 0.2334, 0.8722, 0.8046], ["P", "2i", 0.2683, 0.7905, 0.399], ["P", "2i", 0.3338, 0.3386, 0.8795], ["O", "2i", 0.1246, 0.0118, 0.2982], ["O", "2i", 0.1198, 0.6461, 0.4619], ["O", "2i", 0.1611, 0.5758, 0.8534], ["O", "2i", 0.2262, 0.1787, 0.8234], ["O", "2i", 0.4157, 0.8136, 0.5501], ["O", "2i", 0.4331, 0.2761, 0.0693], ["O", "2i", 0.4448, 0.6541, 0.2537]], "relaxed_in": "r²SCAN+U (U = 2.5 eV on Fe)", "starting_structure": "a calculated one from the Alexandria database"}, "ground_state": {"method": "r²SCAN+U", "program": "dft", "energy_above_hull_meV_per_atom": 16, "magnetic_order": "antiferromagnetic"}, "notes_on_the_results": {"notes": ["By Löwdin's projections, O3's p orbital along the axis of Vzz holds 1.57 electrons, and the two across it 1.79 each on average; O4's p orbital along the axis of Vzz holds 1.58 electrons, and the two across it 1.80 each on average; O7's p orbital along the axis of Vzz holds 1.48 electrons, and the two across it 1.82 each on average. These counts move charge from anions to cations, so they compare only between sites with like neighbours, and to about 0.03 electron. In our tests such counts followed large changes of a gradient, but not always those of about 10%.", "The remaining notes are on the crystal's structure and ground state.", "The crystal lies 16 meV per atom above another structure of this formula, one from the Materials Project in space group P-1 too but with its atoms arranged differently.", "The electrons with a U may settle in several states, and this is the lowest that a search found in this cell."]}, "run_times": {"this_property": ["r²SCAN+U single point with electric field gradients (44 atoms, 84 k-points, spin-polarised): 2.1 min on 16 vCPUs (AMD EPYC).", "r²SCAN+U single point (44 atoms, 84 k-points, spin-polarised): 4.5 min on 16 vCPUs (AMD EPYC).", "Together these used 1.8 vCPU-hours."]}}